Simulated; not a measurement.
{"what": "The passage of one Nb atom through graphene with a trivacancy.", "series": ["Metals through graphene with a trivacancy (the metal changes)", "Nb through openings in graphene (the opening changes)"], "method": "Plane-wave PAW DFT in our DFT code, with a smooth cutoff about 390 eV, Gaussian smearing of 0.05 eV, a dipole correction and a search for lower electronic states at each minimum and top. Structures, and every value that names no other method, are from r²SCAN+rVV10 on a shifted 2×2 k-mesh, at its own lattice constant. The values of HSE06+rVV10, rev-vdW-DF2, RPBE are single points at those structures, and not their own minima or saddles. HSE06's rVV10 has our DFT code's own fitted damping. RPBE has no dispersion. Each value under energies includes the change that r²SCAN+rVV10 gave on a shifted 4×4 k-mesh. The periodic cell is neutral, with one guest, and the sheet free-standing, with no substrate, metal film or field. Energies are static, with no zero-point or thermal terms, and with collinear spin and no spin–orbit coupling.", "search": "The learned potential PET-MAD-S 1.6 proposed the structures: it dropped the atom on up to ten spots of each face (or of one, where they're alike) and put it at 16 random places in the sheet, all within 2.9 Å of the defect's middle, and relaxed 1 way through, of which 1 had its minima relaxed in DFT. The minima and tops given here were then relaxed in r²SCAN+rVV10, with every atom free and the cell fixed, the tops by a climbing elastic band. The atom was also dropped into the widest channel in r²SCAN+rVV10 itself. The path is the lowest over all those hops, which may be joined through copies by symmetry. Hops that looked far lower than the highest weren't climbed. No path was tried on which the atom stays behind in place of one of the sheet's, so a lower route may exist.", "lab_check": "The barriers are unchecked, as we found no measured one for a metal's passage through a known opening. Against related measurements, mostly on supported sheets or bulk crystals, r²SCAN+rVV10 missed two of our marks. Taking a top under the free atom's energy plus 0.3 eV as passable, it gave 4 of 5 reported outcomes (3 of them inferred with DFT's help), but not the only one that was blocked, Au at bilayer silica. For K on graphene it gave a binding 46% (0.46 eV) stronger, and a height just over 7% lower, than those on graphite, against marks of 25% and 7%. It met our marks on 6 bond lengths in graphene's holes (1.2% off on average; 4 are EXAFS fits of N-doped carbon powders) and on adatoms' sites and magnetism (5 of 6 right, but not Co's site).", "known_errors": "The search can miss a lower path or minimum. A second one, with other random starts and twice the effort, moved 5 of 58 random cases' barriers by over 0.1 eV: one down by 0.4 eV (53%), and four up by 8 to 14%. Another learned potential led DFT to a barrier over 0.1 eV lower in 2 of 27 (by 4 to 5%), and to such a deeper minimum in 1 of 28 (by 7% of its binding). Cells about twice as large moved 10 barriers by 0.05 eV on average (1.5% of their mean, but 45% of the smallest), and their binding energies by up to 7%, though the cases that depend most on the k-mesh weren't among them. In 4 cases VASP, on the same structures, differed by up to 0.02 eV in the barrier (at most 8%) and up to 0.13 eV in the binding energy (29% of that one).", "definitions": "A minimum counts if the guest has pulled none of the sheet's atoms from its place and lies within 3.7 Å of the defect's axis, or else only where no other was found. A landing is the lowest such one that an atom dropped from that side relaxed into, which can lie within the sheet, or at which the proposed paths stopped at over 0.5 Å from the middle on that side, if the way from there has the same top. A barrier is the path's top over that landing, so it leaves out the energy to get away again afterwards. The binding energy is the free atom's and the empty sheet's, less that of the deepest minimum that counts, which needn't lie on the path. A height is over the sheet's middle plane, as that lies about the atom. The solid metal is bcc Nb.", "empty_sheet": {"cell": "C69", "unstrained_lattice_constant_A": 2.455, "faces_are_alike": true, "widest_straight_channel_radius_to_the_nuclei_A": 1.91, "buckling_A": 0.0, "cell_moment_muB": {"r²SCAN+rVV10": 1.0, "HSE06+rVV10": 1.0, "rev-vdW-DF2": 1.0, "RPBE": 1.0}, "about_the_moments": "On the finer k-mesh r²SCAN+rVV10 gives the cell 0.5 μB, so these moments, and the splitting of any levels, come partly from the coarser one.", "work_function_of_the_upper_face_eV": 4.8, "about": "This is the lowest form that was found from starts near the plain cut. One whose atoms have hopped to other sites could be lower.", "largest_move_as_the_opening_relaxed_A": 0.47}, "free_atom_moment_muB": {"r²SCAN+rVV10": 5.0, "HSE06+rVV10": 5.0, "rev-vdW-DF2": 5.0, "RPBE": 5.0}, "outcome": "In r²SCAN+rVV10 the opening holds the atom 7.9 eV more tightly than the perfect sheet does, so getting away costs more than passing.", "energies": {"barrier_from_above_eV": {"r²SCAN+rVV10": 0.0, "HSE06+rVV10": 0.0, "rev-vdW-DF2": 0.01, "RPBE": 0.02}, "binding_energy_eV": {"r²SCAN+rVV10": 9.12, "HSE06+rVV10": 9.29, "rev-vdW-DF2": 9.25, "RPBE": 7.94}, "top_over_the_free_atom_eV": {"r²SCAN+rVV10": -9.12, "HSE06+rVV10": -9.29, "rev-vdW-DF2": -9.24, "RPBE": -7.92}, "deepest_minimum_over_the_solid_metal_eV": {"r²SCAN+rVV10": -2.36}, "top_over_the_solid_metal_eV": {"r²SCAN+rVV10": -2.36}, "deepest_minimum_over_an_adatom_on_the_perfect_sheet_eV": {"r²SCAN+rVV10": -7.88, "HSE06+rVV10": -8.09, "rev-vdW-DF2": -7.78, "RPBE": -7.21}, "top_over_an_adatom_on_the_perfect_sheet_eV": {"r²SCAN+rVV10": -7.87, "HSE06+rVV10": -8.09, "rev-vdW-DF2": -7.77, "RPBE": -7.19}}, "agreement": {"barrier_from_above": "The 4 functionals span 0.02 eV, and agree on the sign.", "binding_energy": "The 4 functionals span 1.35 eV (15% of r²SCAN+rVV10's value), and agree on the sign.", "top_over_the_free_atom": "The 4 functionals span 1.37 eV (15% of r²SCAN+rVV10's value), and agree on the sign."}, "landing_from_above": {"height_A": 0.12, "nearest_neighbours_A": {"C": [2.03, 2.04, 2.09, 2.29, 2.46, 2.47]}, "guest_hirshfeld_moment_muB": 0.85, "guest_bader_charge_e": 1.74, "sheet_bonds_opened": ["C–C from 1.81 to 2.54 Å", "C–C from 1.84 to 2.54 Å"], "largest_move_of_a_sheet_atom_A": 0.58, "cell_moment_muB": {"r²SCAN+rVV10": 1.0, "HSE06+rVV10": 1.0, "rev-vdW-DF2": 1.0, "RPBE": 1.0}, "work_function_of_the_upper_face_eV": 4.44}, "top_of_the_path": {"height_A": 0.01, "nearest_neighbours_A": {"C": [2.03, 2.03, 2.09, 2.29, 2.46, 2.47]}, "guest_hirshfeld_moment_muB": 0.87, "guest_bader_charge_e": 1.74, "sheet_bonds_opened": ["C–C from 1.81 to 2.54 Å", "C–C from 1.84 to 2.54 Å"], "largest_move_of_a_sheet_atom_A": 0.55, "cell_moment_muB": {"r²SCAN+rVV10": 1.0, "HSE06+rVV10": 1.0, "rev-vdW-DF2": 1.0, "RPBE": 1.0}, "work_function_of_the_upper_face_eV": 4.46, "energy_of_bending_the_sheet_alone_eV": 2.45}, "path": {"about": "From above to below, in r²SCAN+rVV10, without the finer mesh. Energies count from the landing from above, and the images' include the smearing's entropy.", "steps": [{"minimum_eV": 0.0, "height_A": 0.12, "nearest_neighbours_A": {"C": [2.03, 2.04, 2.09, 2.29, 2.46, 2.47]}}, {"hop": "climbed", "top_eV": 0.0, "images_height_A": [0.12, 0.08, 0.01, -0.09, -0.12], "images_eV": [0.0, 0.0, 0.0, 0.0, 0.0], "images_cell_moment_muB": [1.0, 1.0, 1.0, 1.0, 1.0]}, {"minimum_eV": 0.0, "height_A": -0.12, "nearest_neighbours_A": {"C": [2.03, 2.04, 2.09, 2.29, 2.46, 2.47]}}], "crosses_this_far_from_the_axis_A": 0.5, "higher_paths_tops_eV": [0.14]}, "structures": {"about": "Cartesian positions in Å, from r²SCAN+rVV10, of the guest and of 24 of the sheet's atoms about its way.", "cell": [[14.728, 0.0, 0.0], [-7.364, 12.755, 0.0], [0.0, 0.0, 14.0]], "empty": ["C -1.23 2.19 0.00", "C 0.00 1.60 0.00", "C -1.24 3.63 0.00", "C 2.44 -4.03 0.00", "C 1.39 -1.63 0.00", "C 2.46 -2.60 0.00", "C 2.37 -0.11 0.00", "C 3.69 -0.62 0.00", "C 1.23 2.19 0.00", "C 2.40 1.37 0.00", "C 0.00 4.33 0.00", "C 1.24 3.63 0.00", "C 3.74 -2.02 0.00", "C 3.64 2.16 0.00", "C -3.69 -0.61 0.00", "C -2.44 -4.03 0.00", "C -3.74 -2.02 0.00", "C -2.46 -2.60 0.00", "C -2.38 -0.10 0.00", "C -3.65 2.17 0.00", "C -2.40 1.37 0.00", "C 0.00 -3.87 0.00", "C -1.38 -1.64 0.00", "C 0.00 -2.23 0.00"], "landing_from_above": ["Nb 0.01 -0.46 0.14", "C -1.21 2.31 -0.09", "C 0.00 1.62 -0.08", "C -1.23 3.72 -0.07", "C 2.45 -4.12 -0.11", "C 1.21 -2.06 -0.22", "C 2.45 -2.70 -0.15", "C 2.39 0.15 0.19", "C 3.62 -0.55 0.07", "C 1.22 2.31 -0.01", "C 2.44 1.56 0.08", "C 0.00 4.42 -0.04", "C 1.23 3.72 -0.02", "C 3.66 -1.97 -0.05", "C 3.67 2.27 0.04", "C -3.61 -0.55 -0.01", "C -2.46 -4.13 0.14", "C -3.67 -1.98 0.12", "C -2.46 -2.71 0.22", "C -2.38 0.14 -0.12", "C -3.67 2.26 -0.07", "C -2.44 1.55 -0.10", "C 0.00 -4.17 0.02", "C -1.23 -2.07 0.36", "C -0.01 -2.75 0.06"], "top_of_the_path": ["Nb 0.00 -0.46 0.01", "C -1.21 2.31 -0.05", "C 0.00 1.62 -0.01", "C -1.23 3.72 -0.03", "C 2.46 -4.13 -0.12", "C 1.22 -2.06 -0.29", "C 2.45 -2.71 -0.18", "C 2.38 0.15 0.16", "C 3.61 -0.55 0.04", "C 1.21 2.31 0.04", "C 2.44 1.55 0.09", "C 0.00 4.42 0.00", "C 1.23 3.72 0.02", "C 3.66 -1.98 -0.08", "C 3.67 2.26 0.05", "C -3.61 -0.55 -0.04", "C -2.46 -4.13 0.12", "C -3.66 -1.98 0.09", "C -2.45 -2.71 0.19", "C -2.38 0.14 -0.15", "C -3.67 2.26 -0.06", "C -2.44 1.55 -0.09", "C 0.00 -4.17 0.00", "C -1.22 -2.07 0.30", "C 0.00 -2.75 0.01"]}, "run_times": ["relaxation with r²SCAN+rVV10 in our DFT code (2 atoms): 4 s on 8 vCPUs (AMD EPYC).", "starting structures, relaxed by the learned potential PET-MAD-S 1.6 (69 atoms): 50 s on 4 vCPUs (AMD EPYC).", "r²SCAN+rVV10 relaxations in our DFT code, with searches for lower electronic states, 21 runs (69 to 70 atoms): 84 to 532 s each on 16 vCPUs (AMD EPYC, Intel Xeon).", "a search for resting places and paths, by the learned potential PET-MAD-S 1.6 (70 atoms): 140 s on 8 vCPUs (AMD EPYC).", "r²SCAN+rVV10 climbing elastic band in our DFT code, with a search for lower electronic states at its top, 2 runs (70 atoms): 290 to 676 s each on 16 vCPUs (AMD EPYC, Intel Xeon).", "single points in our DFT code, with searches for lower electronic states, by r²SCAN+rVV10, rev-vdW-DF2, RPBE, 4 runs (1 to 70 atoms): 84 to 450 s each on 16 vCPUs (AMD EPYC, Intel Xeon).", "HSE06+rVV10 single point in our DFT code, started from r²SCAN+rVV10's, with searches for lower electronic states, 2 runs (70 atoms): 274 to 1,112 s each on 16 vCPUs (AMD EPYC, Intel Xeon).", "single points in our DFT code, with searches for lower electronic states, by r²SCAN+rVV10 (69 atoms): 276 s on 16 vCPUs (AMD EPYC 9755).", "HSE06+rVV10 single point in our DFT code, started from r²SCAN+rVV10's, with searches for lower electronic states, 2 runs (1 to 69 atoms): 17 to 24 s each on one H200.", "r²SCAN+rVV10 relaxation of the solid metal in our DFT code (1 atoms): 16 s on 8 vCPUs (AMD EPYC)."]}